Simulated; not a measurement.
{"formula": "BaSrVF6", "space_group": "P-31c", "property": "magnetocrystalline anisotropy and orbital moments", "method": {"name": "r²SCAN with spin–orbit coupling, in the projected form, by second variation", "program": "dft", "known_error": "On insulators with first-row d³ or high-spin d⁵ ions in our tests, it missed the measured anisotropy by up to 0.35 meV per magnetic atom. On eight of those in the DFT code, second variation missed by up to 0.13 meV, which was half of that crystal's measured value, and gave the wrong sign for one with a tiny anisotropy. r²SCAN has no unique form for spins that can tilt. On 60 random magnets with small cells, in the DFT code but with older PAW data and coarser k-meshes, the spin–orbit part in its multicollinear form, which we trust less, differed from the projected form's by a median of 21%, and had the other sign for 6. In the projected form, second variation came within 10% of self-consistent runs for 56 of the 58 of those that had both."}, "notes": ["These values belong to the calculated collinear order, which may well not be the real one, and another order would have others.", "The anisotropy is for 0 K, and includes the dipolar energy. We haven't tested the orbital moments against measurements.", "The remaining notes are on the crystal's structure and ground state.", "In our tests on five chlorides and bromides, the gap in r²SCAN with a U was up to 1.5 eV too narrow. We have tested no fluoride, whose gap may be several eV too narrow.", "r²SCAN+U can choose the wrong magnetic order, or give one to a crystal that really has none."], "caution": "Some of these results are doubtful; see the notes after them.", "values": {"anisotropy_constant_MJ_per_m3": 0.0054, "anisotropy_energy_meV_per_magnetic_atom": 0.0055, "easy_axis": "c", "direction_is_clear_of_the_known_error": false, "spin_magnetisation_T": 0.21, "orbital_moments_μB": {"spins along c": {"V": -0.026}, "spins along [1 −1 0]": {"V": -0.026}}}, "structure": {"cell": {"a": 5.943, "c": 10.785}, "sites": [["Ba", "2b", 0, 0, 0], ["Sr", "2c", "1/3", "2/3", 0.25], ["V", "2d", "2/3", "1/3", 0.25], ["F", "12i", 0.0394, 0.3748, 0.6416]], "relaxed_in": "r²SCAN+U (U = 1 eV on V)", "starting_structure": "a calculated one from the Alexandria database"}, "ground_state": {"method": "r²SCAN+U", "program": "dft", "energy_above_hull_meV_per_atom": 101, "magnetic_order": "ferromagnetic", "kind_of_order_is_decided_in_this_method": false}, "notes_on_the_results": {"notes": ["Spin–orbit coupling is added to the collinear state by second variation. In r²SCAN the spin moments within atomic spheres are V 2.28 μB. This calculation leaves out the U, so its moments and gap differ from the ground state's. Without spin–orbit coupling, and on a rough k-mesh, the gap is about 1.6 eV.", "The easy axis comes out as c. Spins at right angles to it, along [1 −1 0], cost 0.0055 meV per magnetic atom more, so K = 0.0054 MJ/m³. K is less than semilocal functionals usually miss by in an insulator, so which direction is easier isn't settled.", "In meV per magnetic atom, the energy along [1 −1 0] less that along c is made of +0.0077 from spin–orbit coupling in second variation and −0.0022 from the dipolar fields between the atoms (without a sample's shape). Half the change in each element's spin–orbit energy is Ba −0.0002, Sr −0.0003, V +0.0074, F +0.0007. That splits what two elements cause together equally between them, and would add up to the first part if second order were exact.", "Orbital moments are means over a site's atoms, projected on orthogonalised (Löwdin) atomic orbitals, in second variation, and positive where parallel to the atom's spin.", "The anisotropy field 2|K|/M would be 0.064 T and the hardness 0.39, but no field, magnetic hardness or energy product is given as a value, since K's sign isn't settled.", "The dipolar part is summed over the spin density of the run without spin–orbit coupling. It leaves out each atom's field on itself, taking an atom to be all the points that lie nearest to it. With touching spheres as the atoms, it would be −0.0006 meV per magnetic atom, in place of −0.0022.", "In its projected form, r²SCAN sees the spin density only along the direction that is being tested, so a tilt of the spins away from that direction has no exchange field.", "The finest k-mesh has 384 points, with a smearing of 0.05 eV. The directions are compared by their free energies at that smearing. The PAW data and the cutoff, of 627 eV, are the defaults of the DFT code.", "The remaining notes are on the crystal's structure and ground state.", "The magnetic order is undecided, since the lowest states are too close to rank with confidence.", "The gap depends on the order: in r²SCAN+U and on the same k-points, another state, with opposed spins and no net moment, has a gap that is 0.09 eV wider."]}, "run_times": {"this_property": ["r²SCAN single point (18 atoms, 48 k-points, spin-polarised): 40 s on 4 vCPUs (Intel Xeon).", "NumPy and SciPy, dipolar sum over the spin density: 39 s on 4 vCPUs (Intel Xeon).", "r²SCAN single point with force-theorem magnetic anisotropy, continued from the converged state (18 atoms, 48 k-points, 384-point k-mesh for the non-self-consistent bands, spin-polarised): 5.2 min on 4 vCPUs (Intel Xeon).", "Together these used 26 vCPU-minutes."]}}